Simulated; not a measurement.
{"formula": "Mg5Pd10Si16", "space_group": "F-43m", "property": "relaxed structure and formation energy", "method": {"name": "r²SCAN", "program": "dft", "known_error": "On alloys and other crystals with few anions or none in our tests, it missed measured formation enthalpies by 0.05 eV per atom and volumes by 1.5% on average. Its competing phases and elements may have used one too. Put on one zero, their energies agreed within 0.13 meV per atom in nine of ten, but about one magnetic run in fifty ended in another state."}, "notes": ["A learned potential took the relaxation's first steps, and DFT finished it. No distortion of lower symmetry was looked for, except any that an order of spins or orbitals brings, so the crystal may be unstable against one.", "The hull is built from a list of measured and predicted phases of these elements, in the same method. Most of those were relaxed by a learned potential and then loosely by DFT, which in a few left the potential's cell as it was.", "In our tests the cohesive energies of 22 transition metals missed by 0.4 eV per atom on average, and a compound carries its elements' errors in proportion.", "The states at the Fermi level are averaged over about 0.1 eV.", "A label such as Mg1 counts that element's sites, in the structure's order.", "Our list of phases has no other structure of this formula, so none was compared."], "structure": {"cell": {"a": 12.579}, "sites": [["Mg", "4a", 0, 0, 0], ["Mg", "16e", 0.3464, 0.3464, 0.3464], ["Pd", "16e", 0.1271, 0.1271, 0.1271], ["Pd", "24f", 0.2637, 0, 0], ["Si", "16e", 0.5717, 0.5717, 0.5717], ["Si", "48h", 0.1838, 0.1838, 0.955]], "relaxed_in": "r²SCAN", "before_relaxation": {"source": "a measured one from the Crystallography Open Database", "space_group": "F-43m", "cell": {"a": 12.588}, "sites": [["Mg", "4a", 0, 0, 0], ["Mg", "16e", 0.351, 0.351, 0.351], ["Pd", "16e", 0.1301, 0.1301, 0.1301], ["Pd", "24f", 0.2583, 0, 0], ["Si", "16e", 0.5703, 0.5703, 0.5703], ["Si", "48h", 0.1841, 0.1841, 0.9553]]}}, "values": {"formation_energy_eV_per_atom": -0.449, "energy_above_hull_meV_per_atom": 3, "cohesive_energy_eV_per_atom": 4.46, "band_gap_eV": 0.0, "states_at_fermi_level_per_eV_per_atom": 0.2, "unenhanced_sommerfeld_coefficient_mJ_per_K2_per_mol_of_atoms": 0.47, "density_g_per_cm3": 5.46, "volume_Å3_per_atom": 16.05, "magnetic_order": "none", "dimensions_of_bonding": 3, "is_polar": false, "nearest_neighbours_Å": {"Si–Si": 2.36, "Pd–Si": 2.39, "Mg–Pd": 2.77}, "neighbours": {"Mg1": "10 Pd (4 at 2.77 and 6 at 3.32 Å) and 12 Si at 3.32 Å", "Mg2": "6 Pd (3 at 2.80 and 3 at 2.92 Å), 9 Si (3 at 3.19 and 6 at 3.25 Å) and 3 Mg at 3.43 Å", "Pd1": "3 Si at 2.39 Å, 4 Mg (1 at 2.77 and 3 at 2.80 Å) and 3 Pd at 2.84 Å", "Pd2": "6 Si (2 at 2.43 and 4 at 2.58 Å), 2 Pd at 2.84 Å and 3 Mg (2 at 2.92 and 1 at 3.32 Å)", "Si1": "3 Pd at 2.43 Å, 3 Si at 2.55 Å and 3 Mg at 3.19 Å", "Si2": "3 Si (1 at 2.36 and 2 at 2.47 Å), 3 Pd (1 at 2.39 and 2 at 2.58 Å) and 3 Mg (2 at 3.25 and 1 at 3.32 Å)"}, "lowest_mixture_of_other_formulas": [{"formula": "Mg4Pd7Si6", "space_group": "Im-3m", "share_of_atoms": 0.685, "formation_energy_eV_per_atom": -0.599, "structure_is_by_analogy": true}, {"formula": "Si", "share_of_atoms": 0.254}, {"formula": "Pd2Si", "space_group": "P-62m", "share_of_atoms": 0.06, "formation_energy_eV_per_atom": -0.683, "structure_is_from": "the Materials Project"}], "energy_above_that_mixture_meV_per_atom": 3}, "measured": ["Measured at an unlisted temperature: a = 12.588 Å (Zeitschrift für Naturforschung B 57, 1346, 2002; COD 7222196). The relaxed volume is 0.2% smaller. In the measured cell, the relaxed fractional coordinates put every atom within 0.10 Å of its measured place.", "Measured: volume 16.09 Å³/atom (diffraction)."], "notes_on_the_results": {"notes": ["The formation energy is relative to hcp Mg, fcc Pd (ferromagnetic in r²SCAN, unlike the real metal; the moments lower it by about 10 meV per atom) and diamond Si.", "The relaxed crystal is itself among the listed phases, one from the Materials Project, and the Materials Project or the COD lists a sample in its space group.", "No lower state came from starting with parallel spins.", "It has no gap, as the valence and conduction bands overlap, by at least 0.36 eV."]}, "run_times": {"relaxation_and_ground_state": ["The learned potential PET-MAD, first guess at the structure, which DFT may not use (31 atoms): 13 s on 4 vCPUs (Intel Xeon).", "r²SCAN single point, 2 runs (31 atoms): 21 s (4×4×4 k-mesh, light settings) and 30 s (3×3×3 k-mesh, spin-polarised) on 4 vCPUs (AMD EPYC).", "r²SCAN single point, 3 runs (31 atoms): from 12 s (4×4×4 k-mesh, spin-polarised, light settings) to 14 s (6×6×6 k-mesh) on 16 vCPUs (AMD EPYC), summing to 39 s.", "r²SCAN relaxation (31 atoms, 5×5×5 k-mesh, 5 steps): 21 s on 16 vCPUs (AMD EPYC).", "r²SCAN single point with band energies, 4 runs (31 atoms, 5×5×5 k-mesh): from 13 s (bands at 11 k-points) to 40 s (bands at 73 k-points) on 16 vCPUs (AMD EPYC), summing to 96 s.", "Together these used 46 vCPU-minutes."]}}